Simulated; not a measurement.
{"material": "amorphous As₂₇Ge₂₁Si₁₈Se₃₄", "nominal_atomic_percent": {"As": 27.0, "Ge": 21.0, "Se": 34.0, "Si": 18.0}, "how_its_cells_were_made": "A learned potential (a NEP) cooled 6 melts of about 99 atoms (starting temperature 1200 K) at 0.7 K/ps, under 0.3 GPa, and another, PET-MAD, annealed them. VASP, in r²SCAN+rVV10 without spin, then relaxed each glass's atoms and volume at 0 K. The melts were cooled under a load, which was chosen to bring six trial glasses near their measured densities. So fast a quench leaves more disorder than a real glass has, and the composition may really crystallise or unmix.", "cell": "Number 2 of 6. One cell's values scatter about the glass's.", "atoms_in_the_cell": {"As": 26, "Ge": 21, "Se": 33, "Si": 18}, "structure": {"method": "A learned potential's quench, last relaxed in r²SCAN+rVV10 by our DFT code.", "cubic_cell_side_angstrom": 13.727, "positions_angstrom": {"As": [[11.74, 10.52, 5.51], [5.72, 8.2, 0.66], [10.73, 6.28, 5.47], [12.7, 1.64, 7.42], [3.6, 13.08, 5.25], [12.5, 3.96, 9.98], [0.55, 7.77, 5.54], [5.61, 10.99, 3.93], [0.45, 6.78, 2.76], [0.76, 13.63, 7.19], [10.78, 1.22, 1.07], [9.14, 5.8, 3.66], [13.18, 6.09, 10.92], [8.14, 1.92, 8.95], [2.91, 7.22, 11.99], [9.38, 13.54, 4.53], [8.09, 11.45, 4.54], [0.66, 6.74, 8.86], [0.57, 3.14, 8.5], [3.93, 0.33, 2.84], [10.13, 10.99, 8.38], [2.28, 1.36, 5.89], [8.87, 2.57, 1.83], [5.74, 3.85, 11.36], [0.08, 9.9, 6.72], [12.14, 8.03, 2.17]], "Ge": [[7.01, 5.99, 0.84], [6.16, 8.78, 2.99], [12.92, 8.65, 8.65], [5.49, 8.13, 6.68], [8.14, 10.85, 6.96], [7.74, 8.66, 6.07], [11.64, 1.95, 11.36], [9.4, 3.24, 10.82], [6.71, 4.6, 5.55], [13.01, 10.97, 3.29], [11.06, 8.47, 4.37], [8.87, 5.84, 10.81], [9.16, 7.1, 7.16], [7.66, 5.86, 8.67], [10.49, 8.55, 8.62], [13.31, 5.28, 7.08], [2.74, 8.64, 5.11], [8.6, 9.07, 3.77], [0.82, 1.89, 10.84], [4.2, 1.39, 7.62], [1.05, 5.16, 0.84]], "Se": [[5.59, 7.12, 8.79], [5.39, 3.62, 3.74], [11.45, 0.69, 9.27], [4.98, 3.77, 7.4], [4.73, 1.73, 0.44], [10.99, 11.3, 1.81], [11.39, 4.7, 0.4], [3.42, 5.18, 1.37], [2.53, 3.59, 11.44], [6.67, 6.0, 11.97], [11.03, 4.71, 8.32], [5.8, 0.33, 5.91], [8.55, 2.88, 5.77], [11.92, 3.31, 4.05], [0.68, 2.82, 1.37], [11.35, 8.91, 12.32], [1.9, 13.67, 12.76], [4.63, 11.55, 0.01], [5.05, 0.22, 10.75], [7.54, 12.98, 1.27], [8.74, 12.92, 11.54], [9.0, 7.47, 0.51], [2.75, 10.1, 3.2], [12.97, 11.78, 11.1], [6.6, 11.78, 8.55], [1.99, 0.08, 9.35], [13.17, 13.45, 3.73], [7.54, 2.54, 12.45], [4.68, 7.16, 4.52], [3.78, 9.75, 6.95], [7.83, 9.36, 11.22], [2.8, 10.5, 10.72], [0.83, 9.97, 0.3]], "Si": [[1.36, 5.4, 12.18], [5.45, 12.4, 1.98], [6.63, 3.72, 9.01], [8.33, 11.23, 9.97], [9.64, 3.52, 3.87], [4.25, 13.71, 12.94], [3.53, 7.3, 0.59], [1.44, 9.09, 11.99], [13.11, 9.47, 10.91], [12.19, 2.99, 1.79], [5.8, 1.41, 3.82], [10.52, 6.34, 1.77], [7.89, 0.77, 2.94], [9.77, 8.15, 10.85], [7.28, 0.81, 10.87], [1.87, 8.51, 1.72], [11.09, 13.32, 2.81], [1.44, 12.27, 10.99]]}}, "density": {"method": "The volume that VASP's r²SCAN+rVV10 gave after the learned potential's quench.", "known_error": "It was about 4% under the measured density in 32 chalcogenide glasses and films.", "g_per_cm3": 4.23}, "thermal_conductivity": {"method": "Calculated by the harmonic theory of Allen and Feldman, in r²SCAN+rVV10 without spin, by our plane-wave PAW DFT code. That relaxed the cell's atoms again at its volume, to 0.003 eV/Å, and found its force constants by perturbation theory, at 300 eV and Γ. They were interpolated to 4×4×4 wavevectors, with the long-ranged forces of the Born charges. A mode's diffusivity sums its couplings to the others by the heat flux, and we gave that sum's delta function a Gaussian's standard deviation of 0.52 meV, which is four spacings of the lower half of the modes. The modes have Bose–Einstein statistics, and the structure is frozen at every temperature. Anharmonicity, the long free paths of sound waves, any electrons' heat and a film's interfaces are left out.", "known_error": "It usually reads low, and it failed its check on changes. For about 35 chalcogenide glasses and films at room temperature, it gave a median of about 0.75 of the measured value, and 0.6 to 1.15 for eight in ten. Most bulk selenides read about 0.7, as did Ge₂Sb₂Te₅, the best-measured film, while one laboratory's films and two Te-rich glasses mostly read high. It followed the changes among bulk Ge–Ga–Se glasses, but among like tellurides it did worse than assuming none. Other temperatures are unchecked, and many such glasses soften or crystallise below 600 K.", "at_300_k_w_per_m_k": 0.183, "along_x_y_and_z_at_300_k_w_per_m_k": [0.172, 0.204, 0.172], "by_temperature_w_per_m_k": {"100 K": 0.16, "150 K": 0.172, "200 K": 0.178, "250 K": 0.181, "300 K": 0.183, "400 K": 0.185, "500 K": 0.186, "600 K": 0.186}}, "dielectric_response": {"method": "Perturbation theory in r²SCAN+rVV10 by our DFT code, on one shifted k-point, with the ions' part from the harmonic modes at Γ. One soft mode can dominate that part in a cell.", "known_error": "These weren't checked against measurements, and defect levels in a quenched cell's gap can inflate them. In 99 chalcogenide cells the electronic constant was a median 6% above that of a method in VASP, and the static one 9%. In this cell, the program warned that the k-points may be too few for this response.", "electronic_dielectric_constant": 10.2, "static_dielectric_constant": 15.4, "mean_born_charges_e": {"As": -0.34, "Ge": 1.38, "Se": -1.69, "Si": 1.99}}, "run_times": ["r²SCAN+rVV10 relaxation, perturbation theory with a field and Allen–Feldman sums in our DFT code (98 atoms): 699 s on 16 vCPUs (AMD EPYC)."]}